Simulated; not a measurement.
{"material": "amorphous Si₅₉Al₄₁ oxynitride with 38% N", "family": "silicate glasses and oxynitrides", "design": {"base": "Si", "second": "Al", "second_percent": 41, "third": null, "third_percent": 0, "fourth": null, "fourth_percent": 0, "nitrogen": 38}, "nominal_atomic_percent": {"Al": 16.35, "N": 22.85, "O": 37.28, "Si": 23.52}, "method": "One cell of this glass, which learned potentials quenched from the melt and DFT then relaxed. One cell's values scatter about the glass's. Springs kept the hot anions from pairing. So fast a quench leaves more disorder than a real glass has, and the composition may really crystallise or unmix. VASP then calculated the cells in r²SCAN+rVV10 at one k-point, without spin. A cell counts as relaxed if no force is over 0.15 eV/Å. A learned potential proposes how the ions follow a strain or a field, and directions in which it slides are pinned. That can leave one cell's modulus a fifth too high. The moduli are Voigt's averages, an upper bound. Neighbours are counted within 1.32 times the cation's usual distance to its three nearest anions, and their means are over the cations. The mean bond length averages each kind of bond's median. The formation energy is from the elements' crystals and molecules, whose runs had their own cutoff and k-meshes, with no correction. The electrons' responses are plain r²SCAN's. The spectrum is of independent electrons on a finer mesh, with the empty bands raised by HSE06's shift. Tauc's line is fitted where α is 30,000 to 200,000 per cm, and no gap is given where it ends well below the cells' lowest transitions. The index is at 633 nm, from ε∞ in a finite field, with that spectrum's dispersion.", "check_against_measurements": {"summary": "Against measurements on dense films and bulk glasses of oxides and oxynitrides, this method's mean error, and its root-mean-square error in a change, were: density 1% low and 5% (45 cases); Young's modulus 18% low and 21% (29 cases); index 1% high and 3% (34 cases); dielectric constant κ 3% low and 37% (76 cases); Tauc gap 13% low and 23% (31 cases, and 1 with no value). Over amorphous materials of all sorts, they were 1% high and 2% for 50 bond lengths, and 1% high and 13% for 53 coordination numbers. No formation energy or thermal conductivity was compared.", "properties": {"density": {"bar": "met", "least_change_taken_as_resolved": "12%"}, "Young's modulus": {"bar": "missed, with an error in a change of 21% (23% among films), against a bar of 11% and 64% for predicting no change", "least_change_taken_as_resolved": "26%"}, "refractive index": {"bar": "missed, with an error in a change of 4.1% among films, against a bar of 3.5% and 19% for predicting no change", "least_change_taken_as_resolved": "7%"}, "dielectric constant κ": {"bar": "missed, with an error in a change of 37% (45% among films), against a bar of 15% and 90% for predicting no change", "least_change_taken_as_resolved": "45%"}, "Tauc gap": {"bar": "missed, with an error in a change of 23%, against a bar of 9% and 39% for predicting no change", "least_change_taken_as_resolved": "26%"}, "mean bond length": {"bar": "missed, with an error in a change of 2.7% among films, against a bar of 2% and 22% for predicting no change", "least_change_taken_as_resolved": "4%"}, "mean coordination number": {"bar": "missed, with an error in a change of 13% (15% among films), against a bar of 10% and 69% for predicting no change", "least_change_taken_as_resolved": "17%"}}}, "atoms_in_the_cell": {"Al": 17, "N": 23, "O": 37, "Si": 23}, "density_g_per_cm3": 2.915, "youngs_modulus_gpa": 156.339, "mean_coordination": 4.2, "mean_bond_length_angstrom": 1.76, "formation_energy_ev_per_atom": -2.23, "static_dielectric_constant": 7.577, "refractive_index": 1.78, "tauc_gap_ev": 5.128, "bulk_modulus_gpa": 102.181, "shear_modulus_gpa": 62.787, "electronic_dielectric_constant": 3.104, "hse06_gap_between_levels_at_gamma_ev": 3.827, "failures": [], "structure_from_the_learned_potential": {"cubic_cell_side_angstrom": 10.525, "positions_angstrom": {"Al": [[4.243, 4.206, 0.042], [2.299, 0.179, 3.804], [7.207, 10.356, 1.982], [6.931, 3.768, 5.228], [4.668, 3.9, 3.225], [8.389, 7.954, 3.85], [2.83, 7.327, 6.794], [6.108, 7.396, 1.461], [8.047, 7.621, 7.233], [4.805, 9.164, 5.044], [7.946, 0.34, 4.9], [6.994, 5.891, 9.644], [6.38, 6.35, 4.768], [2.058, 0.323, 1.135], [10.444, 1.948, 1.902], [6.854, 3.113, 8.728], [3.547, 6.859, 3.656]], "N": [[3.477, 0.745, 8.256], [8.538, 9.769, 3.319], [6.036, 1.173, 2.552], [2.728, 5.221, 0.78], [4.128, 7.27, 1.882], [8.67, 4.426, 4.992], [1.075, 9.308, 4.343], [8.661, 4.474, 2.148], [0.825, 0.505, 2.588], [4.774, 3.355, 1.532], [8.765, 5.279, 9.985], [2.386, 1.153, 5.664], [2.84, 3.192, 9.898], [6.096, 10.394, 5.104], [7.201, 6.932, 2.967], [7.959, 2.807, 10.213], [6.229, 4.708, 3.702], [2.055, 6.715, 5.139], [0.939, 0.006, 7.434], [1.376, 0.946, 10.093], [5.583, 4.549, 9.042], [5.864, 9.163, 1.79], [4.557, 2.505, 4.52]], "O": [[6.799, 7.682, 10.243], [7.381, 6.307, 7.992], [10.068, 2.471, 6.268], [6.418, 5.603, 0.957], [3.354, 5.068, 3.687], [3.873, 6.086, 7.376], [9.692, 0.359, 5.185], [6.134, 1.548, 8.514], [0.152, 3.435, 0.711], [0.848, 5.062, 9.356], [10.098, 7.109, 8.492], [3.009, 9.421, 1.049], [10.021, 2.612, 3.412], [4.681, 1.018, 0.104], [3.469, 9.12, 6.357], [7.645, 7.572, 5.508], [7.855, 9.063, 8.15], [3.725, 9.491, 3.608], [5.429, 9.582, 9.026], [2.16, 3.736, 5.461], [1.466, 2.488, 7.79], [1.973, 7.994, 8.135], [9.96, 7.263, 4.0], [9.886, 4.86, 7.354], [9.085, 1.077, 1.233], [5.915, 5.058, 6.132], [7.683, 3.343, 7.122], [9.408, 0.899, 8.993], [1.46, 7.413, 0.136], [3.233, 1.186, 2.249], [0.049, 9.208, 9.696], [4.89, 7.392, 4.76], [1.839, 7.165, 2.718], [7.23, 2.034, 4.773], [7.487, 10.345, 10.501], [4.148, 3.376, 7.033], [0.562, 4.887, 3.719]], "Si": [[0.791, 1.545, 6.614], [4.729, 1.701, 1.588], [0.841, 7.877, 9.248], [5.787, 1.338, 4.218], [8.96, 3.987, 0.505], [4.242, 9.027, 2.001], [0.969, 7.673, 4.094], [2.528, 6.813, 1.201], [2.358, 1.883, 9.027], [9.14, 3.77, 6.474], [8.459, 1.2, 10.275], [4.872, 4.834, 7.437], [7.195, 5.304, 2.419], [4.97, 0.617, 9.079], [9.597, 4.138, 3.604], [9.922, 5.515, 8.812], [1.636, 4.226, 10.48], [2.643, 10.436, 7.015], [3.395, 2.689, 5.747], [6.919, 9.125, 9.456], [0.311, 0.119, 9.053], [10.245, 10.221, 3.761], [1.918, 5.033, 4.558]]}}, "structure_relaxed_by_dft": {"cubic_cell_side_angstrom": 10.477, "positions_angstrom": {"Al": [[4.2, 4.187, 0.026], [2.355, 0.189, 3.757], [7.254, 10.36, 1.995], [6.875, 3.751, 5.205], [4.642, 3.865, 3.219], [8.377, 7.924, 3.883], [2.808, 7.295, 6.786], [6.123, 7.382, 1.461], [8.135, 7.556, 7.259], [4.825, 9.111, 5.061], [7.988, 0.37, 4.952], [6.93, 5.871, 9.609], [6.39, 6.319, 4.78], [2.076, 0.314, 1.099], [10.377, 1.916, 1.874], [6.798, 3.099, 8.688], [3.576, 6.816, 3.643]], "N": [[3.444, 0.742, 8.18], [8.566, 9.765, 3.404], [6.054, 1.204, 2.549], [2.708, 5.221, 0.752], [4.153, 7.238, 1.874], [8.611, 4.442, 4.953], [1.131, 9.263, 4.331], [8.622, 4.457, 2.132], [0.846, 0.495, 2.551], [4.726, 3.339, 1.516], [8.707, 5.276, 9.941], [2.342, 1.104, 5.585], [2.788, 3.21, 9.776], [6.13, 10.335, 5.105], [7.2, 6.911, 2.977], [7.906, 2.795, 10.166], [6.188, 4.693, 3.689], [2.041, 6.661, 5.151], [0.894, 10.398, 7.381], [1.363, 0.933, 10.023], [5.535, 4.526, 9.02], [5.901, 9.149, 1.815], [4.552, 2.472, 4.537]], "O": [[6.78, 7.659, 10.203], [7.294, 6.303, 7.963], [9.934, 2.482, 6.285], [6.394, 5.589, 0.957], [3.335, 5.033, 3.665], [3.85, 6.071, 7.379], [9.817, 0.443, 5.204], [6.104, 1.526, 8.455], [0.135, 3.417, 0.683], [0.821, 5.114, 9.3], [9.963, 7.131, 8.405], [3.02, 9.351, 1.045], [9.963, 2.583, 3.389], [4.646, 1.001, 0.089], [3.453, 9.055, 6.341], [7.678, 7.52, 5.534], [7.847, 9.037, 8.097], [3.766, 9.449, 3.61], [5.383, 9.511, 8.946], [2.121, 3.693, 5.418], [1.39, 2.379, 7.66], [1.933, 7.931, 8.13], [9.945, 7.232, 3.973], [9.825, 4.903, 7.287], [8.988, 1.029, 1.243], [5.862, 5.024, 6.108], [7.608, 3.379, 7.099], [9.346, 0.9, 8.934], [1.39, 7.395, 0.188], [3.252, 1.146, 2.248], [10.472, 9.17, 9.69], [4.89, 7.348, 4.764], [1.879, 7.142, 2.732], [7.241, 2.024, 4.781], [7.426, 10.299, 10.422], [4.085, 3.36, 7.02], [0.568, 4.853, 3.668]], "Si": [[0.638, 1.409, 6.46], [4.738, 1.691, 1.574], [0.79, 7.845, 9.233], [5.796, 1.316, 4.223], [8.899, 3.977, 0.494], [4.277, 8.994, 2.002], [0.996, 7.633, 4.096], [2.533, 6.812, 1.2], [2.304, 1.886, 8.919], [9.061, 3.8, 6.44], [8.388, 1.19, 10.208], [4.834, 4.808, 7.417], [7.158, 5.287, 2.42], [4.923, 0.598, 9.01], [9.547, 4.119, 3.583], [9.835, 5.519, 8.756], [1.609, 4.238, 10.398], [2.595, 10.371, 6.959], [3.344, 2.644, 5.737], [6.882, 9.08, 9.379], [0.289, 0.105, 8.996], [10.282, 10.179, 3.746], [1.904, 5.003, 4.54]]}}, "run_times": ["melt and quench on the learned potential PET-MAD-S 1.6 (with VASP's single points, to correct its pressure), 6 runs (98 to 103 atoms): 3,470 to 6,660 s each on 4 vCPUs (AMD EPYC, Intel Xeon).", "r²SCAN+rVV10 relaxation in VASP, 6 runs (98 to 103 atoms): 245 to 435 s each on 16 vCPUs (AMD EPYC, Intel Xeon).", "r²SCAN response to a field in VASP, 4 runs (98 to 103 atoms): 408 to 791 s each on 16 vCPUs (AMD EPYC, Intel Xeon).", "r²SCAN+rVV10 force constants in VASP, 4 runs (98 to 103 atoms): 417 to 1,457 s each on 16 vCPUs (AMD EPYC).", "r²SCAN+rVV10 elastic constants in VASP, 6 runs (98 to 103 atoms): 491 to 799 s each on 16 vCPUs (AMD EPYC, Intel Xeon).", "HSE06 levels in VASP, 4 runs (98 to 103 atoms): 89 to 153 s each on 16 vCPUs (AMD EPYC, Intel Xeon).", "r²SCAN optical spectrum in VASP, 4 runs (98 to 103 atoms): 391 to 631 s each on 16 vCPUs (AMD EPYC, Intel Xeon)."]}